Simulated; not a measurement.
{"formula": "CaAgIn2", "space_group": "Cmcm", "property": "optical response and colour of a metal", "method": {"name": "r²SCAN", "program": "dft", "known_error": "In our tests on 21 metals, its reflectance near 633 nm missed the measured one by 4 percentage points in the median, but by 19 to 28 in copper, TiN and AuAl₂, and in an earlier test by 38 in VN."}, "notes": ["The spectrum is that of independent particles, without local fields or spin–orbit coupling. The free electrons' damping isn't calculated, but taken as 0.1 eV. The transitions between bands are smeared by 0.1 eV, and their lifetimes, which would smooth peaks and dips, are left out.", "A reflectance is a flat surface's at normal incidence, and the colour is that of its mirror reflection in daylight. They and ε are means over polarisations. The film is free-standing and has that mean ε, and the sunlight is AM1.5G. The sphere is far smaller than the wavelength, and a value for a range is a mean over photon energy.", "r²SCAN puts the filled d bands of Ag too high, so any transitions from them begin too low, in a true metal by some tenths of an eV.", "The lowest plasmon is taken as the first energy at which ε₁ rises through zero with an ε₂ under 2, or under 5 if that zero is sharp. The strongest peak of energy loss can lie far higher. Over 8 eV ε₁ often grazes zero, so the plasmon can be many eV wide, and another zero could have counted. Its energy hasn't been tested against measurement."], "structure": {"cell": {"a": 4.687, "b": 10.896, "c": 7.538}, "sites": [["Ca", "4c", 0, 0.0786, 0.25], ["Ag", "4c", 0, 0.7913, 0.25], ["In", "8f", 0, 0.3663, 0.0525]], "relaxed_in": "r²SCAN", "starting_structure": "a calculated one from the Alexandria database"}, "values": {"unscreened_plasma_energy_of_free_electrons_eV": 4.4, "least_unscreened_plasma_energy_over_polarisations_eV": 3.75, "polarisation_of_plasmon_and_onset": "along a", "lowest_plasmon_eV": 11.28, "interband_onset_eV": null, "reflectance_percent": {"450 nm": 61, "550 nm": 61, "633 nm": 59, "650 nm": 59}, "permittivity_at_633_nm": {"ε1": -1.4, "ε2": 22}, "interband_ε2": {"0.5 eV": 50, "0.75 eV": 43, "1 eV": 36, "1.25 eV": 34, "1.5 eV": 27, "2 eV": 22, "3 eV": 13, "5 eV": 3.6}, "plasmonic_quality_−ε1/ε2_at_633_nm": 0.06, "colour_CIELAB": {"L*": 82, "a*": -1, "b*": -1, "C*": 1}, "sunlight_absorbed_by_an_opaque_piece_percent": 37, "daylight_through_a_10_nm_film_percent": 20, "width_of_hyperbolic_range_eV": 0.0, "absorption_of_a_small_sphere_in_water_um2_per_um3": {"400 to 700 nm": 14, "700 to 1350 nm": 5.2}, "mean_interband_ε2_from_800_to_2500_nm": 37}, "ground_state": {"method": "r²SCAN", "program": "dft", "energy_above_hull_meV_per_atom": 5, "magnetic_order": "none"}, "notes_on_the_results": {"notes": ["The free electrons' plasma energy is 4.40 eV (4.9 along a, 4.5 along b and 3.8 along c). The plasmon is given for light polarised along a, where the crystal conducts best. That polarisation's ε₁ first rises through zero at 1.22 eV, but with an ε₂ of 14 that is too damped to count as a plasmon. The lowest zero that is sharp, or has little loss, is the plasmon at 11.28 eV.", "Up to 8 eV, the mean ε₂ of the transitions between bands has a local peak of 51 at 0.5 eV. For light polarised along a, the ε₂ of the transitions between bands is already over 1 at 0.3 eV, the lowest energy that is looked at, so no onset is given. A clear window, in which it stays under 1 just above the plasmon, is looked for only where the plasmon lies under 5 eV.", "At 633 nm, by axis, ε is 12 + 24i along a, −13 + 21i along b and −3.3 + 21i along c. Depending on the polarisation, it reflects 52% along a, 68% along b and 57% along c, a contrast of 17 points by the unrounded values.", "The absorption of a small sphere of it in water has no strong, clear peak between 0.5 and 5 eV, but rises to 135 μm² per μm³ by 5 eV. The sphere's plasmon needs ε₁ near −3.5 and a small ε₂.", "From 1.23 eV to 2.28 eV, ε₁ is negative for one polarisation and positive for another, and that is the widest of several such stretches. But to count as hyperbolic it has to be larger in size than ε₂ in both, and no such range is 0.05 eV wide. Within that stretch it comes nearest at 1.84 eV, where ε is 13 + 18i along a, −17 + 24i along b and −4.7 + 19i along c."]}, "run_times": {"this_property": ["r²SCAN single point with independent-particle optics (8 atoms, 288 k-points, 64 empty bands, k·p interpolation between the k-points): 27 min on 4 vCPUs (AMD EPYC)."]}}